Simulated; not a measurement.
{"formula": "CeNiAl4", "space_group": "Cmcm", "property": "magnetic ground state among collinear orders", "method": {"name": "r²SCAN", "program": "dft", "known_error": "On compounds of Ce, Yb and the actinides in our tests, it told rightly whether a magnet has a net moment or is an antiferromagnet in 29 of 41, and gave moments to 30 of 43 that have no magnetic order."}, "notes": ["The moments are spins alone, and a site's is that within a sphere whose radius is about 0.4 of its atom's shortest bond.", "r²SCAN leaves the 4f electron of trivalent Ce at the Fermi level, which can make an insulator a metal. A partly filled 4f shell has several states in r²SCAN, and a calculation can end in one that is up to 0.1 eV per atom above the lowest.", "r²SCAN can give a metal moments that are too large, or that the real one lacks, and can choose the wrong order.", "The moment on Ce is the spin alone, without the orbital moment, which opposes the spin and is usually larger."], "caution": "Some of these results are doubtful; see the notes after them.", "values": {"magnetic_order": "antiferromagnetic", "kind_of_order_is_decided_in_this_method": true, "net_moment_μB_per_formula_unit": 0.0, "site_moments_μB": {"Ce": [0.79, -0.79]}, "list_of_orders_from_another_structure_or_filling": [{"order": "the ground state's order (spins opposed in all of the Ce–Ce pairs at 4.10 Å, half at 4.86 Å and half at 5.74 Å)", "energy_meV_per_magnetic_atom": -27}, {"order": "spins opposed in none of the Ce–Ce pairs at 4.10 Å, half at 4.86 Å and half at 5.74 Å", "energy_meV_per_magnetic_atom": -18.8}, {"order": "spins opposed in none of the Ce–Ce pairs at 4.10 Å, all at 4.86 Å and none at 5.74 Å", "energy_meV_per_magnetic_atom": -8.5}, {"order": "spins opposed in none of the Ce–Ce pairs at 4.10 Å, all at 4.86 Å and all at 5.74 Å", "energy_meV_per_magnetic_atom": -8.0}, {"order": "parallel spins", "energy_meV_per_magnetic_atom": 0}]}, "structure": {"cell": {"a": 4.113, "b": 15.631, "c": 6.597}, "sites": [["Ce", "4c", 0, 0.3856, 0.25], ["Ni", "4c", 0, 0.7257, 0.25], ["Al", "4a", 0, 0, 0], ["Al", "4c", 0, 0.5789, 0.25], ["Al", "8f", 0, 0.1911, 0.0537]], "relaxed_in": "r²SCAN", "starting_structure": "a calculated one from the Materials Project"}, "measured": ["Measurements find no magnetic order, down to 0.1 K, by electrical resistivity, on a single crystal (Mizushima et al., Journal of the Physical Society of Japan, 1996)."], "ground_state": {"method": "r²SCAN", "program": "dft", "energy_above_hull_meV_per_atom": 1}, "notes_on_the_results": {"notes": ["By their coarse meshes of k-points, the list's energies can be several meV off.", "The runs in the list of orders had another structure, spin state or filling of the orbitals than the ground state, so their energies don't measure the coupling of its spins.", "Spins are opposed in all of the Ce–Ce pairs at 4.11 Å and in half at 4.87 Å. The spins form (111) layers 0.9 to 2.5 Å apart, two up and two down.", "This is the lowest state found from nine collinear starts. The list's distances and energies, per Ce, are from rougher runs with fewer k-points, on the structure to which parallel spins first relaxed. With the two compared states relaxed and with the full k-points, this state lies 11.5 meV per Ce below parallel spins. The list leaves out further states, from −6.7 up.", "Parallel spins gain 21 meV per Ce by a distortion that changes the crystal's symmetry, to which an opposed order led, and the comparison allows for that. Much of that gain may come from another filling of the f orbitals, and not from the atoms' moves.", "In its magnetic order, a distortion shifts atoms by up to 0.01 Å, which is averaged out in the structure that is given."]}}